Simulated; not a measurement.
{"material": "amorphous Ga₅₀Sn₂₃Zn₁₈Zr₉ oxide", "nominal_atomic_percent": {"Ga": 19.46, "O": 61.09, "Sn": 8.95, "Zn": 7.0, "Zr": 3.5}, "how_its_cells_were_made": "The learned potential PET-MAD-S 1.6 cooled 6 melts of about 101 atoms (starting temperature 3500 to 4000 K) at 77 to 89 K/ps, with its pressure corrected to DFT's, to 45% of their starting temperature, and then to 300 K in a few ps. VASP, in r²SCAN+rVV10 without spin, then relaxed each glass's atoms and volume at 0 K. Springs kept the hot anions from pairing. So fast a quench leaves more disorder than a real glass has, and the composition may really crystallise or unmix.", "cell": "Number 4 of 6. One cell's values scatter about the glass's.", "atoms_in_the_cell": {"Ga": 20, "O": 61, "Sn": 9, "Zn": 7, "Zr": 3}, "structure": {"method": "A learned potential's quench, last relaxed in r²SCAN+rVV10 by our DFT code.", "cubic_cell_side_angstrom": 10.684, "positions_angstrom": {"Ga": [[9.52, 5.61, 9.06], [6.38, 8.84, 4.42], [1.74, 7.04, 6.7], [8.26, 6.43, 1.27], [0.18, 7.06, 3.11], [1.62, 6.82, 9.84], [10.5, 5.02, 5.85], [7.66, 4.58, 4.23], [1.33, 4.01, 8.04], [6.43, 2.78, 10.27], [6.02, 3.7, 7.36], [1.14, 1.17, 9.44], [8.59, 0.47, 9.9], [0.67, 1.54, 2.05], [3.31, 1.19, 3.51], [0.71, 1.64, 6.28], [9.32, 1.79, 4.4], [5.08, 3.71, 2.74], [4.51, 0.42, 0.55], [2.42, 10.32, 6.21]], "O": [[2.63, 1.7, 6.37], [0.35, 10.4, 2.04], [8.86, 5.66, 5.11], [8.59, 9.16, 6.28], [3.12, 0.45, 1.79], [6.56, 7.28, 5.54], [1.65, 8.57, 5.62], [6.22, 3.18, 1.42], [3.15, 5.81, 10.41], [5.14, 7.23, 8.86], [10.01, 8.35, 4.12], [8.51, 9.31, 9.04], [8.84, 5.14, 0.01], [4.91, 8.43, 3.33], [5.51, 1.93, 7.07], [7.27, 3.92, 6.12], [1.83, 7.82, 2.67], [10.45, 7.19, 9.42], [7.57, 2.74, 3.82], [8.29, 1.36, 5.96], [0.57, 5.55, 4.09], [3.87, 10.21, 7.32], [4.64, 4.88, 7.01], [0.81, 10.57, 7.12], [6.03, 9.55, 8.38], [10.51, 6.87, 6.62], [0.09, 0.67, 4.76], [4.54, 9.29, 0.11], [5.86, 4.98, 3.87], [1.25, 2.25, 0.36], [6.97, 7.46, 0.46], [3.49, 3.94, 1.85], [3.06, 10.31, 4.43], [1.83, 2.39, 3.36], [0.96, 4.75, 1.6], [0.56, 2.33, 8.11], [6.21, 10.38, 5.39], [8.4, 5.19, 2.57], [5.06, 1.58, 9.89], [9.81, 7.58, 1.56], [2.8, 0.39, 9.45], [6.03, 0.28, 1.67], [7.47, 8.5, 2.97], [2.43, 7.58, 8.32], [10.43, 0.15, 9.86], [2.99, 3.35, 8.93], [8.35, 0.4, 3.39], [1.49, 8.57, 10.65], [4.77, 2.25, 3.85], [1.67, 5.08, 6.59], [8.0, 6.6, 8.16], [9.78, 4.46, 7.67], [9.75, 2.41, 2.43], [10.36, 3.12, 5.49], [8.03, 1.96, 0.21], [6.12, 4.15, 9.15], [3.33, 5.74, 4.06], [0.88, 4.96, 9.57], [3.75, 7.41, 5.95], [8.67, 9.88, 0.75], [7.94, 1.37, 8.44]], "Sn": [[2.04, 4.44, 3.28], [10.18, 8.89, 10.37], [4.93, 5.94, 5.39], [2.26, 4.04, 0.17], [6.97, 7.96, 9.22], [9.22, 9.47, 2.66], [3.82, 1.54, 8.09], [8.53, 7.19, 6.28], [7.47, 1.64, 2.1]], "Zn": [[6.01, 8.88, 1.6], [9.72, 4.13, 1.5], [6.25, 1.72, 5.11], [4.49, 5.43, 9.01], [10.49, 9.58, 5.67], [2.04, 9.48, 1.55], [8.76, 2.88, 7.15]], "Zr": [[3.97, 8.91, 8.86], [7.36, 10.57, 7.1], [3.12, 8.2, 4.14]]}}, "density": {"method": "The volume that VASP's r²SCAN+rVV10 gave after the learned potential's quench.", "known_error": "It was 4% from the measured density (root mean square) in 45 oxide glasses and dense films.", "g_per_cm3": 5.68}, "thermal_conductivity": {"method": "Calculated by the harmonic theory of Allen and Feldman, in r²SCAN+rVV10 without spin, by our plane-wave PAW DFT code. That relaxed the cell's atoms again at its volume, to 0.003 eV/Å, and found its force constants by perturbation theory, at 500 eV and Γ. They were interpolated to 4×4×4 wavevectors, with the long-ranged forces of the Born charges. A mode's diffusivity sums its couplings to the others by the heat flux, and we gave that sum's delta function a Gaussian's standard deviation of 1.1 meV, which is four spacings of the lower half of the modes. The modes have Bose–Einstein statistics, and the structure is frozen at every temperature. Anharmonicity, the long free paths of sound waves, any electrons' heat and a film's interfaces are left out.", "known_error": "It usually reads low, and it failed its check on films. For about 55 bulk oxide glasses at room temperature, it gave a median 0.8 of the measured value, and 0.65 to 1.1 for eight in ten. About a quarter of those were measured as diffusivities, which we multiplied by our own heat capacities. For 19 oxide and nitride films the median was 0.8 too, but that range was 0.5 to 1.6, and it predicted the changes between one laboratory's films no better than assuming none. In–Zn and In–Ga–Zn oxides read 0.45 to 0.75, and no oxide of Hf or Zr could be checked. Other temperatures are nearly unchecked, and the cold values can be much lower still, as Si₃N₄'s was at 100 K.", "at_300_k_w_per_m_k": 0.835, "along_x_y_and_z_at_300_k_w_per_m_k": [0.816, 0.804, 0.885], "by_temperature_w_per_m_k": {"100 K": 0.453, "150 K": 0.605, "200 K": 0.71, "250 K": 0.783, "300 K": 0.835, "400 K": 0.899, "500 K": 0.935, "600 K": 0.956}}, "dielectric_response": {"method": "Perturbation theory in r²SCAN+rVV10 by our DFT code, on a shifted 2×2×2 mesh, with the ions' part from the harmonic modes at Γ. One soft mode can dominate that part in a cell.", "known_error": "These weren't themselves checked against measurements. In 356 oxide cells both constants were a median 2% above those of a method in VASP, whose static constant erred by about 25% against measured oxides. That one was 1.6 to 1.8 times too high for five of nine films with much La or Zr, and only 0.4 to 0.6 of the four highest measured constants, those of Nb₂O₅, SrTa₂O₆, LaLuO₃ and a bismuth borate.", "electronic_dielectric_constant": 3.95, "static_dielectric_constant": 13.5, "mean_born_charges_e": {"Ga": 3.0, "O": -2.06, "Sn": 3.95, "Zn": 2.26, "Zr": 4.82}}, "run_times": ["r²SCAN+rVV10 relaxation, perturbation theory with a field and Allen–Feldman sums in our DFT code (100 atoms): 702 s on 16 vCPUs (AMD EPYC)."]}